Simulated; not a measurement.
{"formula": "Ba2Co2AlF11", "space_group": "P3_2", "property": "effective masses", "method": {"name": "r²SCAN+U without spin–orbit coupling or phonons, as the bare bands' conductivity masses, averaged over each edge's carriers at 300 K", "program": "The DFT code and BoltzTraP2 26.3.1"}, "notes": ["A carrier's mass is the harmonic mean over directions.", "The distance to the next band is the least at one k-point, among the states within 0.1 eV of the edge.", "The masses are averaged over magnetic domains.", "A density-of-states mass is that of one band with both spins which would hold as many carriers.", "The moments are held in their order, which a real crystal may have lost at 300 K. Another order, even of nearly the same energy, can halve or double a heavy mass.", "Values are capped at 50 mₑ. A heavier mass is only rough, and the interpolation's noise can make it far too light.", "These masses can depend strongly on the U, and with the same U two codes differed by a quarter in one of our tests. Real carriers in such a crystal may hop as small polarons, which are left out.", "The remaining notes are on the crystal's structure and ground state.", "In our tests on five chlorides and bromides, the gap in r²SCAN with a U was up to 1.5 eV too narrow. We have tested no fluoride, whose gap may be several eV too narrow.", "r²SCAN+U can choose the wrong magnetic order, or give one to a crystal that really has none."], "caution": "Some of these results are doubtful; see the notes after them.", "structure": {"cell": {"a": 7.318, "c": 14.135}, "sites": [["Ba", "3a", 0.0159, 0.1725, 0], ["Ba", "3a", 0.5266, 0.2028, 0.802], ["Co", "3a", 0.1042, 0.4783, 0.7455], ["Co", "3a", 0.3286, 0.3138, 0.5867], ["Al", "3a", 0.1674, 0.5054, 0.2644], ["F", "3a", 0.0329, 0.1781, 0.5474], ["F", "3a", 0.0842, 0.3971, 0.1525], ["F", "3a", 0.0707, 0.7253, 0.0548], ["F", "3a", 0.0756, 0.6023, 0.6049], ["F", "3a", 0.2171, 0.564, 0.8906], ["F", "3a", 0.2288, 0.5879, 0.3865], ["F", "3a", 0.2489, 0.0084, 0.6457], ["F", "3a", 0.3099, 0.1219, 0.1128], ["F", "3a", 0.4259, 0.3911, 0.9408], ["F", "3a", 0.4141, 0.3245, 0.4498], ["F", "3a", 0.5746, 0.2008, 0.2904]], "relaxed_in": "r²SCAN+U (U = 2.3 eV on Co)", "starting_structure": "a calculated one from the Materials Project"}, "values": {"electron_mass_mₑ": "over 50", "electron_masses_by_direction_mₑ": {"in the ab plane": "over 50", "along c": "over 50"}, "electron_density_of_states_mass_mₑ": 29, "effective_density_of_conduction_states_at_300_K_per_cm3": 3.9e+21, "conduction_bottom_at": "L", "distance_to_the_next_conduction_band_of_its_spin_eV": 0.01, "distance_to_the_conduction_bottom_of_the_other_spin_eV": 0.0, "hole_mass_mₑ": "over 50", "hole_masses_by_direction_mₑ": {"in the ab plane": "over 50", "along c": "over 50"}, "hole_density_of_states_mass_mₑ": 25, "effective_density_of_valence_states_at_300_K_per_cm3": 3.1e+21, "valence_top_at": "Γ", "distance_to_the_next_valence_band_of_its_spin_eV": 0.0, "distance_to_the_valence_top_of_the_other_spin_eV": 0.0}, "ground_state": {"method": "r²SCAN+U", "program": "dft", "energy_above_hull_meV_per_atom": 32, "magnetic_order": "ferrimagnetic", "kind_of_order_is_decided_in_this_method": false}, "notes_on_the_results": {"notes": ["The conduction band comes within 0.02 eV of its bottom at Γ too.", "Electrons, whose edge lies at L: 6500 mₑ in the ab plane and 98000 along c, with a harmonic mean of 9400. Their band comes within 0.02 eV of that edge at Γ, where the gap counts as direct. Their density-of-states mass, that of one band with both spins which would hold as many carriers as all their valleys do, is 29.1 mₑ. At the edge's own wavevector, the next band of its spin lies 0.01 eV higher. Among the states within 0.1 eV of the edge, that vertical distance is no smaller. The other spin's edge lies at about the same level.", "Holes, whose edge lies at Γ: 260 mₑ in the ab plane and 38000 along c, with a harmonic mean of 380. Their density-of-states mass, that of one band with both spins which would hold as many carriers as all their valleys do, is 24.7 mₑ. At the edge's own wavevector, the next band of its spin lies 0.01 eV lower. Among the states within 0.1 eV of the edge, that vertical distance falls to zero. The other spin's edge lies at about the same level.", "The remaining notes are on the crystal's structure and ground state.", "The magnetic order is undecided, since the lowest states are too close to rank with confidence. Its opposed Co moments are equal, as in an antiferromagnet, and it counts as ferrimagnetic only because no symmetry relates their sites."], "on_the_method": {"known_error": "We have no test on magnets or on bands as narrow as its electrons' and holes', whose masses depend strongly on the functional and the U, and whose real carriers often hop as small polarons."}}, "run_times": {"this_property": ["r²SCAN+U single point with band energies, 6 runs (48 atoms, 72 k-points, spin-polarised): from 3.8 min (bands at 40 k-points) to 7.4 min (bands at 160 k-points) on 16 vCPUs (AMD EPYC), summing to 36 min.", "BoltzTraP2, band interpolation and Boltzmann transport (48 atoms, 17 bands, 52 irreducible k-points): 6 s on 4 vCPUs (AMD EPYC).", "Together these used 9.6 vCPU-hours."]}}